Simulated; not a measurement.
{"formula": "RaCd2Sb2", "space_group": "P-3m1", "property": "Mössbauer parameters", "of": {"nucleus": "121Sb"}, "method": {"name": "r²SCAN+rVV10", "program": "dft", "known_error": "In our tests its isomer shifts missed 16 measured ones by 0.5 mm/s on average, and its quadrupole couplings missed 83 measured ones of various elements, three of them Sb's, by 10% in the median."}, "notes": ["The parameters are for atoms at rest. Velocities are for the γ ray of 37.13 keV. The coupling is eQVzz, for the ground level's tabulated quadrupole moment Q of −543 mb (Stone, IAEA, INDC(NDS)-0833, 2021).", "The isomer shift is against InSb, from the density at the nucleus by a straight line that is fitted to the measured shifts of 16 sites. In our tests that line put InSb itself at +0.47 mm/s, and not at zero. How well it ranks similar crystals hasn't been tested.", "Spin–orbit coupling is left out, which can move the gradients at and beside Sb. In our tests it moved some heavy elements' by next to nothing, and Bi's in Bi₂Se₃ by over half.", "The remaining notes are on the crystal's structure and ground state.", "Nearly all the compounds of Ra from which the hull is built are copies of like elements' compounds, so a missing competing phase is likelier than usual.", "With spin–orbit coupling a gap in r²SCAN+rVV10 is usually too narrow, so it needn't be nearer the real one than the gap without."], "caution": "The crystal's structure or ground state is in some doubt; see the notes after the results.", "structure": {"cell": {"a": 4.819, "c": 8.304}, "sites": [["Ra", "1a", 0, 0, 0], ["Cd", "2d", "1/3", "2/3", 0.3708], ["Sb", "2d", "1/3", "2/3", 0.7294]], "relaxed_in": "r²SCAN+rVV10", "starting_structure": "a guess, made by putting other elements into another crystal's structure, with its cell estimated from like compounds, by learned potentials and a fit to DFT's volumes"}, "values": {"sites": {"Sb": {"isomer_shift_mm_per_s": 0.75, "quadrupole_coupling_mm_per_s": 2.27, "Vzz_1e21_V_per_m2": -5.17, "asymmetry": 0, "Vzz_axis": "along c (towards a neighbouring Cd)"}}}, "ground_state": {"method": "r²SCAN+rVV10", "program": "dft", "energy_above_hull_meV_per_atom": 9, "magnetic_order": "none"}, "notes_on_the_results": {"notes": ["By Löwdin's projections, Sb's valence shell holds 1.65 s and 4.36 p electrons, of which the p orbital along the axis of Vzz holds 1.49 electrons, and the two across it 1.43 each on average. These counts move charge from anions to cations, so they compare only between sites with like neighbours, and to about 0.03 electron. In our tests an imbalance of under 0.2 electron followed the gradient poorly. In a few test crystals an s electron was worth about −19 mm/s of shift, and a p electron +1.", "The remaining notes are on the crystal's structure and ground state.", "The crystal lies 9 meV per atom above another structure of this formula, one built by analogy with a form of BaZn₂Sb₂, in space group Pnma.", "In r²SCAN+rVV10, a gap as narrow as this crystal's is often half the real one, or less."]}, "run_times": {"this_property": ["r²SCAN+rVV10 single point with electric field gradients (5 atoms, 288 k-points): 17 s on 4 vCPUs (Intel Xeon).", "r²SCAN+rVV10 single point (5 atoms, 288 k-points): 26 s on 4 vCPUs (Intel Xeon).", "Together these used 2.9 vCPU-minutes."]}}